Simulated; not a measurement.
{"formula": "BaRu(BO3)2", "space_group": "R-3", "property": "magnetic ordering temperature, exchange couplings and magnons", "method": {"name": "r²SCAN fit to collinear orders' energies, with a classical Monte Carlo", "program": "The DFT code and UppASD 6.0.2", "known_error": "On insulators in our tests, it came within a quarter of the measured ordering temperature for 8 of 17, and was mostly too high."}, "notes": ["These values belong to the calculated collinear order, which may well not be the real one, and another order would have others.", "The couplings are from the energies of collinear orders, with the relaxed crystal held. 14 runs were made, in cells of up to 40 atoms. The k-meshes have 45 to 98 points.", "The magnons are from linear spin-wave theory without anisotropy.", "The Curie–Weiss temperature is much rougher than an ordering temperature, and can have the wrong sign where couplings compete.", "A coupling's neighbours are the number of such pairs that an atom of its first site has, on average.", "With the same couplings, quantum spins S would have mean-field and Curie–Weiss temperatures (S + 1)/S times as large as these classical ones.", "The remaining notes are on the crystal's structure and ground state.", "r²SCAN can choose the wrong magnetic order, or give one to a crystal that really has none."], "caution": "Some of these results are doubtful; see the notes after them.", "structure": {"cell": {"a": 5.014, "c": 17.075}, "sites": [["Ba", "3a", 0, 0, 0], ["Ru", "3b", 0, 0, 0.5], ["B", "6c", 0, 0, 0.2288], ["O", "18f", 0.0296, 0.4406, 0.9009]], "relaxed_in": "r²SCAN", "starting_structure": "a calculated one from the Alexandria database"}, "values": {"neel_temperature_K": 41, "mean_field_temperature_K": 62, "curie_weiss_temperature_K": 55, "model_keeps_the_order": true, "magnon_bandwidth_meV": 24, "fastest_magnon_speed_km_per_s": 2.2, "slowest_magnon_speed_km_per_s": 0.84, "mean_spins_with_what_they_induce_μB": {"Ru": 2.0}, "chief_couplings": [{"pair": "Ru–Ru", "distance_Å": 5.01, "neighbours": 6, "spins": "parallel", "J_meV": 2.51}, {"pair": "Ru–Ru", "distance_Å": 8.12, "neighbours": 6, "spins": "opposed", "J_meV": -0.16}]}, "ground_state": {"method": "r²SCAN", "program": "dft", "energy_above_hull_meV_per_atom": 71, "magnetic_order": "antiferromagnetic", "kind_of_order_is_decided_in_this_method": false}, "notes_on_the_results": {"notes": ["They are fitted to E = −Σ J e·e over pairs of unit vectors, so a positive J favours parallel spins. There are 4 couplings, out to 8.7 Å, which take in those of longer bonds. Of the couplings, 2 are too small to tell from none, and taken as none. The fit misses the energies by 0.14 meV per spin, where those energies span 11 meV per spin. So large a misfit could hide weak couplings that matter, so the results are rough.", "All of one atom's couplings add up to: Ru +16.1 meV. In such a sum each counts as positive where it favours this order. In the model, parallel spins lie 0.98 meV per spin above this order, with the structure held.", "In the model this order is stable against every small turn, so no spiral, canting or other order lies lower.", "The remaining notes are on the crystal's structure and ground state.", "The magnetic order is undecided, since the lowest states are too close to rank with confidence.", "The gap depends on the order: in r²SCAN and on the same k-points, another state, with a net moment of 2.0 μB per formula unit, has a gap that is 0.07 eV narrower.", "Without a U, the gap in r²SCAN of a compound with moments on an open d shell can be several times too narrow.", "The ground state leaves out spin–orbit coupling, which is strong on Ru, and can change or remove the moments, and with them the order and any gap."]}, "run_times": {"this_property": ["r²SCAN single point, 14 runs (spin-polarised): from 7 s (20 atoms, 98 k-points) to 37 s (40 atoms, 45 k-points) on 16 vCPUs (AMD EPYC), summing to 5.1 min.", "UppASD, classical Heisenberg Monte Carlo temperature scan with the model's ground state and spin waves (2 spins and 12 couplings per cell, supercells of some thousands of spins): 20 s on 16 vCPUs (Intel Xeon).", "Together these used 87 vCPU-minutes."]}}